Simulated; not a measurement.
{"material": "amorphous Sb₅₃Te₂₂S₁₈Se₇", "family": "selector and phase-change alloys", "design": {"base": "Sb", "second": "Te", "second_percent": 22, "third": "S", "third_percent": 18, "fourth": "Se", "fourth_percent": 7}, "nominal_atomic_percent": {"S": 18.0, "Sb": 53.0, "Se": 7.0, "Te": 22.0}, "method": "A learned potential (a NEP) cooled 6 melts of about 100 atoms (starting temperature 1200 K) at 0.7 to 2.1 K/ps, under 0.3 GPa, and another, PET-MAD, annealed them. r²SCAN+rVV10 then relaxed each glass's atoms and volume at 0 K. The melts were cooled under a load, which was chosen to bring six trial glasses near their measured densities. So fast a quench leaves more disorder than a real glass has, and the composition may really crystallise or unmix. The cells were relaxed in r²SCAN+rVV10 at one k-point, without spin, first by VASP and then more tightly by our DFT code, which moved a cell's atoms by up to 1.41 Å. The density, the neighbours, the spectrum and HSE06's levels are our DFT code's, of the cells as it left them. The moduli, the formation energy and any dielectric constant are VASP's, of the cells as VASP had left them. A cell counts as relaxed if no force is over 0.15 eV/Å. A learned potential proposes how the ions follow a strain or a field, and directions in which it slides are pinned. That can leave one cell's modulus a fifth too high. The moduli are Voigt's averages, an upper bound. Neighbours are counted within 0.4 Å of the sum of their covalent radii but not across four-membered rings, and their means are over the atoms. The mean bond length averages each kind of bond's median. The formation energy is from the elements' crystals and molecules, whose runs had their own cutoff and k-meshes, with no correction. The electrons' responses are plain r²SCAN's. The spectrum is our DFT code's, of independent electrons on a 2×2×2 mesh, with the empty bands raised by HSE06's shift. Tauc's line is fitted where α is 100,000 to 400,000 per cm. The index is at 1550 nm, from that spectrum alone. The index leaves out the defects' absorption, below the Tauc gap or under 0.25 eV in r²SCAN. From that cut up to the foot of the range of Tauc's fit, or to 0.2 eV above the cut if that is higher, ε₂ is capped by a curve of Tauc's form, (1 − cut/E)², which is scaled to meet the spectrum there, so that ε₂ falls to zero with no step. That shape is a choice. The index's standard error holds the cut and the cap still. A nearly gapless cell's index can be a fifth from the others'. In plain r²SCAN the mean gap of the cells is 0.61 eV at Γ, but 0.45 eV on the spectrum's mesh, so a gap at Γ can overstate a cell's band gap.", "check_against_measurements": {"summary": "Against measurements on chalcogenide films and glasses, this method's mean error, and its root-mean-square error in a change, were: density 3% low and 4% (32 cases, and 1 with no value); Young's modulus 14% low and 20% (32 cases); index 7% high and 11% (18 cases); dielectric constant κ 4% high and 24% (8 cases, and 2 with no value); Tauc gap 22% low and 29% (27 cases). Over amorphous materials of all sorts, they were 1% high and 2% for 50 bond lengths, and 1% high and 13% for 53 coordination numbers. Between like materials the Tauc gap did no better than predicting no change. There were too few cases to judge dielectric constant κ. No formation energy or thermal conductivity was compared. The check didn't have the cap on the spectrum, or our DFT code's relaxation, spectra and levels, so the errors with those are untested.", "properties": {"density": {"bar": "met", "least_change_taken_as_resolved": "10%"}, "Young's modulus": {"bar": "missed, with an error in a change of 20%, against a bar of 13% and 44% for predicting no change", "least_change_taken_as_resolved": "22%"}, "refractive index": {"bar": "missed, with an error in a change of 11%, against a bar of 3.5% and 22% for predicting no change", "least_change_taken_as_resolved": "13%"}, "mean bond length": {"bar": "missed, with an error in a change of 2.7% among films, against a bar of 2% and 22% for predicting no change", "least_change_taken_as_resolved": "4%"}, "mean coordination number": {"bar": "missed, with an error in a change of 13% (15% among films), against a bar of 10% and 69% for predicting no change", "least_change_taken_as_resolved": "17%"}}, "failed": {"Tauc gap, between like materials": "an error in a change of 29%, against a bar of 9% and 24% for predicting no change"}}, "density_g_per_cm3": {"mean": 5.449, "standard_error": 0.012, "cells": 6}, "youngs_modulus_gpa": null, "refractive_index": {"mean": 4.532, "standard_error": 0.084, "cells": 6}, "tauc_gap_ev": {"mean": 0.678, "standard_error": 0.052, "cells": 6}, "mean_coordination": {"mean": 2.633, "standard_error": 0.022, "cells": 6}, "mean_bond_length_angstrom": {"mean": 2.752, "standard_error": 0.005, "cells": 6}, "formation_energy_ev_per_atom": {"mean": -0.05, "standard_error": 0.002, "cells": 6}, "reuss_lower_bound_on_youngs_modulus_gpa": null, "neighbours": {"S": {"Sb": {"number": 2.065, "median_distance_angstrom": 2.491}}, "Sb": {"S": {"number": 0.701, "median_distance_angstrom": 2.491}, "Sb": {"number": 1.314, "median_distance_angstrom": 2.923}, "Se": {"number": 0.27, "median_distance_angstrom": 2.645}, "Te": {"number": 0.852, "median_distance_angstrom": 2.87}}, "Se": {"Sb": {"number": 2.048, "median_distance_angstrom": 2.645}, "Te": {"number": 0.024, "median_distance_angstrom": 2.691}}, "Te": {"Sb": {"number": 2.053, "median_distance_angstrom": 2.87}}}, "spectrum": {"note": "Near and below the gap it includes the defect states that so fast a quench leaves. There one cell's transition can dominate, and so coarse a mesh can exaggerate it.", "photon_energy_ev": [0.2, 0.7, 1.2, 1.7, 2.2, 2.7, 3.2, 3.7], "epsilon_2": [0.0, 1.862, 7.893, 13.619, 17.354, 18.314, 17.482, 15.406]}, "each_cells_hse06_gap_between_levels_at_gamma_ev": [0.838, 1.125, 0.639, 0.933, 0.878, 0.511], "hse06_shift_of_the_spectrum_ev": 0.262, "each_cells_refractive_index": [4.518, 4.176, 4.736, 4.409, 4.64, 4.695], "notes_on_the_results": {"why_null": "Values of youngs_modulus_gpa and reuss_lower_bound_on_youngs_modulus_gpa that aren't known to be sound are left out.", "remarks": ["2 of the 6 melts showed Bragg peaks at first, and ended amorphous only when cooled again, faster.", "Cell 1 gave no response to a field. As VASP had left it, its Born charges missed their sum rule by over 0.1 e an atom, as a stalled run's can, and it is left out.", "Cell 2 gave no response to a field. The electrons didn't reach self-consistency.", "Cell 3 gave no response to a field. As VASP had left it, its gap in r²SCAN is under 0.25 eV, which is too narrow for a finite field.", "Cell 3 gave no elastic constants. The learned potential, which proposes the ions' moves, kept sliding into other minima.", "Cell 4 gave no response to a field. The electrons didn't reach self-consistency.", "HSE06's highest filled and lowest empty levels at Γ may be a defect's.", "HSE06's shift is how much further apart it puts the six levels on each side of the gap, on average, than r²SCAN does.", "Tauc's line is fitted to the cells' mean r²SCAN spectrum of independent electrons, raised by HSE06's shift, where α is 100,000 to 400,000 cm⁻¹.", "The cells that have a spectrum have a mean density of 5.449 g/cm³.", "These cells' mean spectrum absorbs at the index's wavelength (α is about 30,000 cm⁻¹, before any cap), so that figure is the real part.", "The index depends on the place and the shape of its cut. With a linear ramp from 0.2 eV below the cut to 0.2 eV above it, in place of the cap, it would be 4.557."]}, "run_times": ["melt and quench on a learned NEP in LAMMPS, and an anneal on PET-MAD-S 1.6, 6 runs (99 to 101 atoms): 664 to 1,846 s each on 4 vCPUs (AMD EPYC, Intel Xeon).", "r²SCAN+rVV10 relaxation in our DFT code, 6 runs (99 to 101 atoms): 105 to 153 s each on 8 vCPUs (AMD EPYC).", "r²SCAN optical spectrum and HSE06 levels in our DFT code, 6 runs (99 to 101 atoms): 102 to 135 s each on 16 vCPUs (AMD EPYC)."]}